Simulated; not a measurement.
{"formula": "Au6Zn2In", "space_group": "C2/m", "property": "Mössbauer parameters", "of": {"nucleus": "197Au"}, "method": {"name": "r²SCAN", "program": "dft", "known_error": "Those of linear gold(I) were 11 to 38% too small, and those of square-planar gold(III) up to 1.9 mm/s off, most of all where the measured one is near zero."}, "notes": ["Spin–orbit coupling is left out, which can move the gradients at and beside Au and In. In our tests it moved some heavy elements' by next to nothing, and Bi's in Bi₂Se₃ by over half.", "Where the asymmetry is near 1, the signs and Vzz's axis say little."], "values": {"sites": {"Au1": {"isomer_shift_mm_per_s": null, "quadrupole_splitting_mm_per_s": 1.62, "Vzz_1e21_V_per_m2": 13.3, "asymmetry": 1.0}, "Au2": {"isomer_shift_mm_per_s": null, "quadrupole_splitting_mm_per_s": -1.16, "Vzz_1e21_V_per_m2": -10.7, "asymmetry": 0.33, "Vzz_axis": "at 83° to its shortest bond (to Zn)"}}}, "structure": {"cell": {"a": 4.659, "b": 14.323, "c": 5.278, "beta": 116.31}, "sites": [["Au", "4i", 0.3346, 0, 0.1726], ["Au", "8j", 0.1515, 0.3216, 0.3006], ["Zn", "4g", 0, 0.159, 0], ["In", "2c", 0, 0, 0.5]], "relaxed_in": "r²SCAN", "starting_structure": "a calculated one from the Alexandria database"}, "ground_state": {"method": "r²SCAN", "program": "dft", "energy_above_hull_meV_per_atom": 32, "magnetic_order": "none"}, "notes_on_the_results": {"notes": ["The parameters are for atoms at rest. Velocities are for the γ ray of 77.3 keV. The splitting has the sign of eQVzz, for the ground level's tabulated quadrupole moment Q of +547 mb (Stone, IAEA, INDC(NDS)-0833, 2021). A site's number counts its element's sites in the structure's order.", "At Au1 the isomer shift comes out as +1.73 mm/s.", "At Au1 the asymmetry is so near 1 that the quadrupole splitting and Vzz have no sign.", "At Au2 the isomer shift comes out as +0.84 mm/s.", "By Löwdin's projections in the DFT code, Au1's d orbitals hold 9.72 electrons, and dxy + dx²−y² − (dxz + dyz)/2 − dz² is +0.03, with z along the axis of Vzz; Au2's d orbitals hold 9.77 electrons, and dxy + dx²−y² − (dxz + dyz)/2 − dz² is 0.00, with z along the axis of Vzz. These counts move charge from anions to cations, so they compare only between sites with like neighbours, and to about 0.03 electron. A positive imbalance makes Vzz more positive, but uneven p orbitals, which aren't counted, often outweigh it.", "The isomer shift is against a source in Pt, from the density at the nucleus by a straight line that is fitted to the measured shifts of 12 sites. It misses those by nearly a fifth of their range, so the shift isn't given as a value."]}, "run_times": {"this_property": ["r²SCAN single point with electric field gradients (9 atoms, 2,808 k-points): 58 s on 16 vCPUs (Intel Xeon).", "r²SCAN single point with electric field gradients on a coarser k-mesh as a check (9 atoms, 1,296 k-points): 1.9 min on 4 vCPUs (Intel Xeon).", "r²SCAN single point (9 atoms, 648 k-points): 26 s on 16 vCPUs (AMD EPYC).", "Together these used 30 vCPU-minutes."]}}